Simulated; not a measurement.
{"formula": "Sc6GeSi2Se3", "space_group": "C2/m", "property": "band gap", "method": {"name": "HSE06, without phonons or spin–orbit coupling", "program": "dft", "known_error": "In our tests HSE06 closed several narrow gaps, of up to 0.3 eV, and an optical one of 0.75 eV. A zero can also be false where the real crystal has a lower symmetry."}, "notes": ["The calculation keeps the crystal's symmetry, so it could miss a gap that needs orbitals or charges to order, or atoms to pair."], "structure": {"cell": {"a": 17.017, "b": 3.861, "c": 7.818, "beta": 104.48}, "sites": [["Sc", "4i", 0.1641, 0, 0.092], ["Sc", "4i", 0.1699, 0, 0.5757], ["Sc", "4i", 0.4966, 0, 0.7567], ["Ge", "2a", 0, 0, 0], ["Si", "4i", 0.3332, 0, 0.6663], ["Se", "2c", 0, 0, 0.5], ["Se", "4i", 0.3335, 0, 0.1665]], "relaxed_in": "r²SCAN", "starting_structure": "a calculated one from the Alexandria database"}, "values": {"band_gap_eV": 0.0}, "ground_state": {"method": "r²SCAN", "program": "dft", "energy_above_hull_meV_per_atom": 51, "band_gap_eV": 0.0, "magnetic_order": "none"}, "run_times": {"this_property": ["HSE06 single point with band energies (12 atoms, 80 k-points, bands at 4 k-points): 36 s on 16 vCPUs (AMD EPYC)."]}}